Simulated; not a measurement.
{"formula": "BaCu2Ga", "space_group": "P6_3/mmc", "property": "orbital make-up of the electronic states", "method": {"name": "r²SCAN, with Löwdin's projections of the states", "program": "our DFT code", "known_error": "In our tests on 61 crystals, our DFT code and VASP agreed within 0.05 eV on a centre and 1 point on a share nine times in ten, but another choice of orbitals often changes a share by 10 to 60% of itself, and typically moves a centre by 0.1 eV, or by 0.3 for an early metal's d and 0.7 for a metal's p."}, "notes": ["Our DFT code projects the states on free atoms' orbitals, made orthogonal by Löwdin's method, and our own script averages over energy, so counts and shares are approximate.", "A shell's centre is the mean energy of the middle 80% of its filled states, over all its element's atoms, and its marks are the means around their 10% and 90% points. Its count includes its share of the bonds, so a formally empty shell has one too.", "Energies are from the Fermi level, and states are counted down to −12 eV, or −17 for Ba 5p, Ga 4s and Ga 4p. A shell may have gaps between its marks, so its centre is a mean and needn't be a level. Weight in a distant band can pull a mark far out, and the centre too.", "Densities of states are of both spins, and are converged to about 5%, except beside narrow peaks and in dips. Those at the Fermi level are averaged over about 0.1 eV, so beside a steep edge they take in its tail.", "The rest of the states lies in shells that aren't named, such as most elements' outer s, or in no orbital, as between the atoms. Most metals' empty p shells aren't projected on, so their neighbours' counts and shares take in part of that weight.", "The empty d shell of Ba is projected on for the shares, and not for the counts.", "The d shell of Ba is wide enough to take in part of the neighbours' states, so its weight at the Fermi level can be too high.", "These states are calculated without spin–orbit coupling, which would split Ba 5p."], "structure": {"cell": {"a": 4.27, "c": 11.376}, "sites": [["Ba", "2c", "1/3", "2/3", 0.25], ["Cu", "4f", "1/3", "2/3", 0.5282], ["Ga", "2a", 0, 0, 0]], "relaxed_in": "r²SCAN", "starting_structure": "a calculated one from the Alexandria database"}, "values": {"filled_shells": {"Ba 5p": {"electrons_per_atom": 6.0, "centre_eV": -14.11, "lower_mark_eV": -14.4, "upper_mark_eV": -13.9}, "Cu 3d": {"electrons_per_atom": 9.8, "centre_eV": -3.13, "lower_mark_eV": -4.0, "upper_mark_eV": -2.3}, "Ga 4s": {"electrons_per_atom": 1.4, "centre_eV": -6.64, "lower_mark_eV": -8.3, "upper_mark_eV": -2.0}, "Ga 4p": {"electrons_per_atom": 3.2, "centre_eV": -2.38, "lower_mark_eV": -5.4, "upper_mark_eV": -0.3}}, "states_at_the_fermi_level_per_eV_per_atom": 0.48, "mean_states_per_eV_per_atom_in_ranges_from_the_fermi_level": {"−1.5 to 0 eV": 0.47, "−0.3 to 0 eV": 0.58, "0 to 0.3 eV": 0.46, "0 to 1.5 eV": 0.53}, "shares_at_the_fermi_level_percent": {"Ga 4p": 36, "Ba 5d": 35, "Cu 3d": 14, "Ga 4s": 2, "the rest": 14}, "states_at_the_fermi_level_per_eV_per_atom_of_its_element": {"Ba 5d": 0.67, "Cu 3d": 0.13, "Ga 4s": 0.039, "Ga 4p": 0.7}}, "ground_state": {"method": "r²SCAN", "program": "our DFT code", "energy_above_hull_meV_per_atom": 4, "magnetic_order": "none"}, "notes_on_the_results": {"notes": ["Within 1.5 eV of the Fermi level the density of states, per eV and atom and averaged over about 0.1 eV, is highest (0.77) at +1.00 eV. Within 1.5 eV of the Fermi level it is lowest (0.37) at −1.35 eV."]}, "run_times": {"this_property": ["Our DFT code, r²SCAN single point with density of states, 2 runs (8 atoms, 300 k-points, 1,944-point k-mesh for the density of states): 36 to 52 s each on 4 vCPUs (AMD EPYC).", "Of these, the runs added for the analysis of the shells (methods run: r²SCAN) used 3.5 vCPU-minutes.", "Of these, the runs added for the analysis of the Fermi level (methods run: r²SCAN) used 2.4 vCPU-minutes.", "A calculation may also rest on runs that weren't added for it."]}}